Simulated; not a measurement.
{"formula": "Li6CaBr8", "space_group": "Fm-3m", "property": "spin–orbit splittings at the band edges", "method": {"name": "r²SCAN with spin–orbit coupling", "program": "dft", "known_error": "In our tests on 11 semiconductors with no atom heavier than tellurium, r²SCAN's split-off energies were typically 5% under the measured ones (in Carrier and Wei, arXiv:cond-mat/0403409), while its gaps are usually too narrow, and its spin splittings have had only one test against measurement (Sakano et al., arXiv:1205.3005)."}, "notes": ["The bands, and so the gap, were made self-consistent with spin–orbit coupling, with no atom moved.", "The crystal has an inversion, which with time reversal keeps every level twofold, so no band's spins are split.", "The remaining notes are on the crystal's structure and ground state.", "The gap of a halide in r²SCAN is typically 25 to 35% too narrow, by our tests."], "caution": "Some of these results are doubtful; see the notes after them.", "structure": {"cell": {"a": 11.141}, "sites": [["Li", "24d", 0, 0.25, 0.25], ["Ca", "4a", 0, 0, 0], ["Br", "8c", 0.25, 0.25, 0.25], ["Br", "24e", 0.2544, 0, 0]], "relaxed_in": "r²SCAN", "starting_structure": "a calculated one from the Alexandria database"}, "values": {"r²SCAN_gap_without_the_coupling_eV": 5.63, "r²SCAN_gap_with_the_coupling_eV": 5.46, "valence_top_at": "Γ", "conduction_bottom_at": "Γ", "valence_spin_splitting_meV": 0, "valence_spin_splitting_coefficient_α_eV_Å": 0, "conduction_spin_splitting_meV": 0, "conduction_spin_splitting_coefficient_α_eV_Å": 0}, "ground_state": {"method": "r²SCAN", "program": "dft", "energy_above_hull_meV_per_atom": 23, "magnetic_order": "none"}, "notes_on_the_results": {"notes": ["Without the coupling, the valence edge at Γ is a threefold level. With it, the second pair of levels there lies under 1 meV lower than the first, and the third 346 meV lower. The closest fit to one threefold level has a split-off energy of 346 meV. That doesn't count as a value, since without the coupling another level lies 323 meV lower, and the coupling here may be strong enough to mingle the two.", "Without the coupling, the conduction edge isn't a threefold level that lies clear of the other bands, so it gets no split-off energy."]}, "run_times": {"this_property": ["r²SCAN+SOC single point with band energies (15 atoms, 3×3×3 k-mesh, with a search for the band edges over many further k-points): 9 s on 16 vCPUs (AMD EPYC)."]}}